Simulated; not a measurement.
{"formula": "Sc6AgC4", "space_group": "Cmcm", "property": "magnetic ground state among collinear orders", "method": {"name": "r²SCAN", "program": "dft", "known_error": "On metals with no moment on V to Ni or in an f shell in our tests, it told rightly whether a magnet has a net moment or is an antiferromagnet in 4 of 7, gave moments to 7 of 18 that have no magnetic order, and made weak magnets' moments several times too large. Its competing phases and elements may have used any of our builds. Put on one zero, their energies agreed within 0.13 meV per atom in nine of ten, but about one magnetic run in fifty ended in another state."}, "notes": ["The moments are spins alone, and a site's is that within a sphere whose radius is about 0.4 of its atom's shortest bond.", "A label such as Sc2 counts that element's sites, in the structure's order."], "caution": "Some of these results are doubtful; see the notes after them.", "values": {"magnetic_order": "antiferromagnetic", "kind_of_order_is_decided_in_this_method": true, "net_moment_μB_per_formula_unit": 0.0, "site_moments_μB": {"Sc2": [0.09, -0.09], "Sc4": [0.02, -0.02], "Ag": [0.01, -0.01], "C1": [0.01, -0.01]}, "list_of_orders": [{"order": "the ground state's order (spins opposed in all of the Sc2–Sc2 pairs at 5.85 Å)", "energy_meV_per_magnetic_atom": -4.3}, {"order": "parallel spins", "energy_meV_per_magnetic_atom": 0}, {"order": "an opposed order", "energy_meV_per_magnetic_atom": 0.3}]}, "structure": {"cell": {"a": 3.42, "b": 11.196, "c": 17.781}, "sites": [["Sc", "4a", 0, 0, 0], ["Sc", "4c", 0, 0.1538, 0.25], ["Sc", "8f", 0, 0.2713, 0.5742], ["Sc", "8f", 0, 0.4721, 0.1425], ["Ag", "4c", 0, 0.8572, 0.25], ["C", "8f", 0, 0.0945, 0.1298], ["C", "8f", 0, 0.363, 0.041]], "relaxed_in": "r²SCAN", "starting_structure": "a calculated one from the Alexandria database"}, "ground_state": {"method": "r²SCAN", "program": "dft", "energy_above_hull_meV_per_atom": 93}, "notes_on_the_results": {"notes": ["By their coarse meshes of k-points, the list's energies can be several meV off.", "Spins are parallel out to 3.42 Å, and opposed in all of the Sc2–Sc2 pairs at 5.85 Å and in none at 6.84 Å. Each spin is spread over several atoms or lies between them. The spin density's absolute value adds up to 0.60 μB per formula unit, and the moments within atomic spheres, without their signs, to 0.18. The state that counts as parallel spins has a net moment of 0.67 μB per formula unit. DFT often gives a metal weak moments that the real one lacks, so this one's may not be real.", "This is the lowest state found from 15 collinear starts. The list's distances and energies, per magnetic atom, are from rougher runs with fewer k-points, on the structure relaxed from parallel spins. With the full k-points, and relaxed only where that promised a gain, this state lies 4.7 meV per magnetic atom below parallel spins. Relaxing this order promised next to no gain, so its structure is the one to which the parallel start relaxed. Most of the moment lies outside the spheres of the atoms that count as magnetic, so these energies aren't couplings between those atoms' spins. The list leaves out the starts that lost their opposed spins, or that were compared only on other k-points, and some higher states. On the structure relaxed from parallel spins, this order lies 4.7 meV per magnetic atom below them with the full k-points, and 4.7 below them with a finer mesh. The atoms that count as magnetic here are 1/6 of the Sc."]}}